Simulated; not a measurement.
{"formula": "Yb", "space_group": "Fm-3m", "property": "a calculation that gave no result", "of": "relaxed structure and ground state", "method": {"name": "SCAN", "program": "VASP 6.6.1", "in_general": "The crystal is relaxed with density functional theory in VASP, a plane-wave PAW code, using SCAN, a meta-GGA functional, with spin. DFT starts from a learned potential's guess (PET-MAD or PET-OMat) where that lies near the starting structure, and from the starting structure too where the guess goes far. A few collinear magnetic orders are tried wherever a moment survives, and the relaxation keeps the starting symmetry unless such an order lowers it. All this is at 0 K, for perfectly ordered crystals, without zero-point energy, spin–orbit coupling, a Hubbard U or long-range dispersion forces. VASP gives the energies, forces and stresses, and our own optimiser moves the atoms and the cell, with the stress corrected for the finite cutoff."}, "notes": ["Its times may leave out other runs that it had begun."], "structure": {"relaxed_in": null, "starting_structure": "a measured one from the Crystallography Open Database", "before_relaxation": {"space_group": "Fm-3m", "cell": {"a": 5.486}, "sites": [["Yb", "4a", 0, 0, 0]]}}, "notes_on_the_results": {"notes": ["The electrons did not reach self-consistency."]}, "run_times": {"this_calculation": ["VASP, SCAN single point (1 atom, 5×5×5 k-mesh, spin-polarised, light settings): 48 s on 4 vCPUs (Intel Xeon).", "The learned potential PET-OMat, finite-difference Hessian to precondition DFT's relaxation (1 atom): 5 s on 4 vCPUs (AMD EPYC).", "VASP, SCAN relaxation, with its SCF unconverged, 2 runs (1 atom, 6×6×6 k-mesh): 7.9 to 8.0 min each on 4 vCPUs (Intel Xeon).", "VASP, check of an input that wasn't run, unfinished: 1 s on 4 vCPUs (Intel Xeon).", "Together these used 67 vCPU-minutes."]}}